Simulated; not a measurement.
{"formula": "Zr2Ir3PtSi4", "space_group": "P-4m2", "property": "orbital make-up of the electronic states", "method": {"name": "r²SCAN, with Löwdin's projections of the states", "program": "our DFT code", "known_error": "In our tests on 61 crystals, our DFT code and VASP agreed within 0.05 eV on a centre and 1 point on a share nine times in ten, but another choice of orbitals often changes a share by 10 to 60% of itself, and typically moves a centre by 0.1 eV, or by 0.3 for an early metal's d and 0.7 for a metal's p."}, "notes": ["Our DFT code projects the states on free atoms' orbitals, made orthogonal by Löwdin's method, and our own script averages over energy, so counts and shares are approximate.", "A shell's centre is the mean energy of the middle 80% of its filled states, over all its element's atoms, and its marks are the means around their 10% and 90% points. Its count includes its share of the bonds, so a formally empty shell has one too.", "Energies are from the Fermi level, and states are counted down to −12 eV, or −17 for Zr 4d and Si 3p. A shell may have gaps between its marks, so its centre is a mean and needn't be a level. Weight in a distant band can pull a mark far out, and the centre too.", "Densities of states are of both spins, and are converged to about 5%, except beside narrow peaks and in dips. Those at the Fermi level are averaged over about 0.1 eV, so beside a steep edge they take in its tail.", "The rest of the states lies in shells that aren't named, such as most elements' outer s, or in no orbital, as between the atoms. Most metals' empty p shells aren't projected on, so their neighbours' counts and shares take in part of that weight.", "These states are calculated without spin–orbit coupling, which would split Ir 5d and Pt 5d."], "structure": {"cell": {"a": 3.967, "c": 10.028}, "sites": [["Zr", "2g", 0, 0.5, 0.2476], ["Ir", "1a", 0, 0, 0], ["Ir", "2g", 0, 0.5, 0.63], ["Pt", "1b", 0.5, 0.5, 0], ["Si", "1c", 0.5, 0.5, 0.5], ["Si", "1d", 0, 0, 0.5], ["Si", "2g", 0, 0.5, 0.8588]], "relaxed_in": "r²SCAN", "starting_structure": "a calculated one from the Alexandria database"}, "values": {"filled_shells": {"Zr 4d": {"electrons_per_atom": 3.0, "centre_eV": -2.53, "lower_mark_eV": -7.0, "upper_mark_eV": -0.4}, "Ir 5d": {"electrons_per_atom": 8.1, "centre_eV": -3.87, "lower_mark_eV": -6.6, "upper_mark_eV": -1.7}, "Pt 5d": {"electrons_per_atom": 8.9, "centre_eV": -5.02, "lower_mark_eV": -7.3, "upper_mark_eV": -2.6}, "Si 3p": {"electrons_per_atom": 2.8, "centre_eV": -4.71, "lower_mark_eV": -8.0, "upper_mark_eV": -1.1}}, "states_at_the_fermi_level_per_eV_per_atom": 0.28, "mean_states_per_eV_per_atom_in_ranges_from_the_fermi_level": {"−1.5 to 0 eV": 0.5, "−0.3 to 0 eV": 0.32, "0 to 0.3 eV": 0.36, "0 to 1.5 eV": 0.46}, "shares_at_the_fermi_level_percent": {"Zr 4d": 39, "Ir 5d": 23, "Si 3p": 22, "Pt 5d": 3, "the rest": 13}, "states_at_the_fermi_level_per_eV_per_atom_of_its_element": {"Zr 4d": 0.56, "Ir 5d": 0.22, "Pt 5d": 0.09, "Si 3p": 0.15}}, "ground_state": {"method": "r²SCAN", "program": "our DFT code", "energy_above_hull_meV_per_atom": 46, "magnetic_order": "none"}, "notes_on_the_results": {"notes": ["Within 1.5 eV of the Fermi level the density of states, per eV and atom and averaged over about 0.1 eV, is highest (0.69) at −1.10 eV. Within 1.5 eV of the Fermi level it is lowest (0.25) at the upper end of that range."]}, "run_times": {"this_property": ["Our DFT code, r²SCAN single point with density of states (10 atoms, 324 k-points, 2,023-point k-mesh for the density of states): 23 s on 16 vCPUs (AMD EPYC)."]}}